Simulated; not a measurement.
{"formula": "CoP4O12", "space_group": "C2/c", "property": "orbital make-up of the electronic states", "method": {"name": "r²SCAN+U (U = 2.3 eV on Co), with Löwdin's projections of the states", "program": "our DFT code", "known_error": "In our tests on eleven compounds of Cr to Ni, VASP's U, which acts on other orbitals than our DFT code's, gave the d states 1 to 9 points more of the valence edge, in one made the lowest empty state another band's, and moved the d states' centre up by up to 0.4 eV and the anion's p down by up to 0.6 in the five where those were compared, while another choice of orbitals often changes a share by 10 to 60% of itself."}, "notes": ["Our DFT code projects the states on free atoms' orbitals, made orthogonal by Löwdin's method, and our own script averages over energy, so counts and shares are approximate.", "A shell's centre is the mean energy of the middle 80% of its filled states, over all its element's atoms, and its marks are the means around their 10% and 90% points. Its count includes its share of the bonds, so a formally empty shell has one too.", "What a shell has below the lowest energy that is counted, as in the 2s bands of N, O and F, is left out, so its count can be short.", "Energies are from the valence-band top, and states are counted down to −12 eV. A shell may have gaps between its marks, so its centre is a mean and needn't be a level. Weight in a distant band can pull a mark far out, and the centre too.", "The U lowers the filled states of the shell that it acts on and raises the empty ones, so these figures depend on its size.", "The shares of the highest filled and the lowest empty state are means over any states that are degenerate with them. Those within 0.3 eV can differ, since a flatter band nearby can outweigh that state.", "The rest of the states lies in shells that aren't named, such as most elements' outer s, or in no orbital, as between the atoms. Most metals' empty p shells aren't projected on, so their neighbours' counts and shares take in part of that weight.", "The remaining notes are on the crystal's structure and ground state.", "In our tests on oxides, the gap in r²SCAN with a U missed measured ones by 0.5 eV on average, and was about as often too wide as too narrow.", "r²SCAN+U can choose the wrong magnetic order, or give one to a crystal that really has none."], "caution": "The crystal's structure or ground state is in some doubt; see the notes after the results.", "structure": {"cell": {"a": 9.259, "b": 13.801, "c": 6.895, "beta": 109.65}, "sites": [["Co", "4e", 0, 0.1386, 0.25], ["P", "8f", 0.0643, 0.3424, 0.0835], ["P", "8f", 0.1388, 0.0734, 0.6954], ["O", "4e", 0, 0.392, 0.25], ["O", "4e", 0, 0.8802, 0.25], ["O", "8f", -0.0524, 0.3671, 0.8756], ["O", "8f", 0.1224, 0.0334, 0.1708], ["O", "8f", 0.1069, 0.2394, 0.1427], ["O", "8f", 0.1554, 0.1312, 0.5194], ["O", "8f", 0.2152, 0.403, 0.1086]], "relaxed_in": "r²SCAN+U (U = 2.3 eV on Co)", "starting_structure": "a calculated one from the Materials Project"}, "values": {"filled_shells": {"Co 3d": {"electrons_per_atom": 6.7, "centre_eV": -4.56, "lower_mark_eV": -7.1, "upper_mark_eV": -0.9}, "P 3p": {"electrons_per_atom": 1.1, "centre_eV": -5.75, "lower_mark_eV": -10.0, "upper_mark_eV": -1.8}, "O 2p": {"electrons_per_atom": 4.9, "centre_eV": -2.94, "lower_mark_eV": -7.4, "upper_mark_eV": -0.5}}, "shares_within_0.3_eV_of_the_valence_band_top_percent": {"O 2p": 92, "Co 3d": 4, "P 3p": 1, "the rest": 2}, "shares_within_0.3_eV_of_the_conduction_band_bottom_percent": {"O 2p": 90, "P 3p": 4, "the rest": 5}, "shares_of_the_highest_filled_state_percent": {"O 2p": 93, "Co 3d": 4, "P 3p": 1, "the rest": 2}, "shares_of_the_lowest_empty_state_percent": {"O 2p": 90, "P 3p": 4, "the rest": 6}}, "ground_state": {"method": "r²SCAN+U", "program": "our DFT code", "energy_above_hull_meV_per_atom": 80, "magnetic_order": "antiferromagnetic", "kind_of_order_is_decided_in_this_method": false}, "notes_on_the_results": {"notes": ["The remaining notes are on the crystal's structure and ground state.", "The crystal's relaxation moved far from the starting structure.", "In its magnetic order, a distortion shifts atoms by up to 0.01 Å, which is averaged out in the structure that is given.", "The electrons with a U may settle in several states, and this is the lowest that a search found in this cell."]}, "run_times": {"this_property": ["Our DFT code, r²SCAN+U single point with density of states (68 atoms, 36 k-points, 280-point k-mesh for the density of states, spin-polarised): 23 min on 16 vCPUs (Intel Xeon)."]}}